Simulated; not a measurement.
{"formula": "Ti3Zn2N", "space_group": "P4_132", "property": "relaxed structure and formation energy", "method": {"name": "r²SCAN", "program": "dft", "known_error": "On alloys and other crystals with few anions or none in our tests, it missed measured formation enthalpies by 0.05 eV per atom and volumes by 1.5% on average. Its competing phases and elements may have used any of our builds. Put on one zero, their energies agreed within 0.13 meV per atom in nine of ten, but about one magnetic run in fifty ended in another state."}, "notes": ["A learned potential took the relaxation's first steps, and DFT finished it. No distortion of lower symmetry was looked for, except any that an order of spins or orbitals brings, so the crystal may be unstable against one.", "The hull is built from a list of measured and predicted phases of these elements, in the same method. Most of those were relaxed by a learned potential and then loosely by DFT, which in a few left the potential's cell as it was.", "In our tests the cohesive energies of 22 transition metals missed by 0.4 eV per atom on average, and a compound carries its elements' errors in proportion.", "The states at the Fermi level are averaged over about 0.1 eV.", "The formation energy is relative to ω-Ti (lower in r²SCAN than its usual form), hcp Zn and N₂ molecules.", "Our list of phases has no other structure of this formula, so none was compared.", "r²SCAN can give a metal moments that are too large, or that the real one lacks, and can choose the wrong order."], "structure": {"cell": {"a": 6.825}, "sites": [["Ti", "12d", 0.125, 0.2098, 0.4598], ["Zn", "8c", 0.0732, 0.0732, 0.0732], ["N", "4a", 0.375, 0.375, 0.375]], "relaxed_in": "r²SCAN", "before_relaxation": {"source": "a calculated one from the Alexandria database", "space_group": "P4_132", "cell": {"a": 6.861}, "sites": [["Ti", "12d", 0.125, 0.2108, 0.4608], ["Zn", "8c", 0.072, 0.072, 0.072], ["N", "4a", 0.375, 0.375, 0.375]]}}, "values": {"formation_energy_eV_per_atom": -0.841, "energy_above_hull_meV_per_atom": 48, "cohesive_energy_eV_per_atom": 4.47, "band_gap_eV": 0.0, "states_at_fermi_level_per_eV_per_atom": 0.74, "unenhanced_sommerfeld_coefficient_mJ_per_K2_per_mol_of_atoms": 1.75, "density_g_per_cm3": 6.02, "volume_Å3_per_atom": 13.25, "magnetic_order": "ferromagnetic", "kind_of_order_is_decided_in_this_method": true, "net_moment_μB_per_formula_unit": 2.26, "dimensions_of_bonding": 3, "is_polar": false, "nearest_neighbours_Å": {"Ti–N": 2.13, "Zn–Zn": 2.51}, "neighbours": {"Ti": "2 N at 2.13 Å (159° apart), 6 Ti (2 at 2.76 and 4 at 2.91 Å) and 6 Zn (2 at 2.82, 2 at 2.83 and 2 at 2.93 Å)", "Zn": "3 Zn at 2.51 Å and 9 Ti (3 at 2.82, 3 at 2.83 and 3 at 2.93 Å)", "N": "6 Ti at 2.13 Å"}, "lowest_mixture_of_other_formulas": [{"formula": "Ti3Zn3N", "space_group": "Fd-3m", "share_of_atoms": 0.583, "formation_energy_eV_per_atom": -0.807, "structure_is_from": "the Materials Project"}, {"formula": "Ti3ZnN", "space_group": "Cmcm", "share_of_atoms": 0.417, "formation_energy_eV_per_atom": -1.005, "structure_is_from": "the Materials Project"}], "energy_above_that_mixture_meV_per_atom": 48}, "run_times": {"relaxation_and_ground_state": ["The learned potential PET-MAD, first guess at the structure, which DFT may not use (24 atoms): 10 s on 4 vCPUs (AMD EPYC).", "r²SCAN single point, 8 runs (24 atoms): from 13 s (32 k-points, spin-polarised) to 5.0 min (5×5×5 k-mesh, spin-polarised, light settings) on 4 vCPUs, summing to 12 min.", "r²SCAN single point, 2 runs (48 atoms, spin-polarised): 48 s (4×4×4 k-mesh, light settings) and 1.9 min (216 k-points) on 16 vCPUs (AMD EPYC).", "r²SCAN relaxation (24 atoms, 128 k-points, spin-polarised, 5 steps): 41 s on 16 vCPUs (AMD EPYC).", "r²SCAN relaxation (48 atoms, 64 k-points, spin-polarised, 5 steps): 10 s on one H100 GPU.", "r²SCAN single point (24 atoms, 5×5×5 k-mesh, spin-polarised, light settings): 7.2 min on 32 vCPUs (Intel Xeon).", "r²SCAN single point (24 atoms, 5×5×5 k-mesh, spin-polarised, light settings): 3.2 min on 4 vCPUs (Intel Xeon Platinum 8488C).", "r²SCAN single point, 4 runs (spin-polarised, light settings): from 92 s (24 atoms, 5×5×5 k-mesh) to 29 min (48 atoms, 64 k-points) on 16 vCPUs, summing to 46 min.", "r²SCAN single point (48 atoms, 64 k-points, spin-polarised, light settings): 20 s on one H100 GPU.", "r²SCAN single point with band energies (24 atoms, 432 k-points, bands at 48 k-points, spin-polarised): 2.0 min on 4 vCPUs (AMD EPYC 9R45).", "Together these used 18 vCPU-hours and 29 s of an H100."]}}